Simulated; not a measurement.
{"formula": "ScZr2NiAg2Al3", "space_group": "Amm2", "property": "plasma frequency and Fermi velocity", "method": {"name": "r²SCAN", "program": "The DFT code and BoltzTraP2 26.3.1", "known_error": "In our tests on 28 metals, its plasma frequencies missed the measured ones by 13% in the median and were mostly too high, most of all in the magnets Fe and FeSn, at 1.7 and 2.6 times the measured."}, "notes": ["BoltzTraP2 interpolated the bands from 230 irreducible k-points. The sums over the Fermi surface are at 300 K, without spin–orbit coupling. The plasma frequency is Drude's, unscreened. All electrons are taken to have one mean free path λ, which isn't calculated. Correlations that make electrons heavier are left out."], "values": {"plasma_frequency_eV": 2.76, "rms_fermi_velocity_1e5_m_per_s": 2.64, "resistivity_times_mean_free_path_1e-16_ohm_m2": 19.1, "lowest_plasma_frequency_eV": 2.03, "highest_plasma_frequency_eV": 3.56, "resistivity_times_mean_free_path_along_best_axis_1e-16_ohm_m2": 11.4, "resistivity_times_mean_free_path_along_worst_axis_1e-16_ohm_m2": 32.1}, "structure": {"cell": {"a": 4.03, "b": 11.569, "c": 6.854}, "sites": [["Sc", "2a", 0, 0, 0], ["Zr", "4d", 0, 0.198, 0.4112], ["Ni", "2a", 0, 0, 0.61], ["Ag", "4e", 0.5, 0.1627, 0.1084], ["Al", "2b", 0.5, 0, 0.3812], ["Al", "4e", 0.5, 0.1187, 0.7242]], "relaxed_in": "r²SCAN", "starting_structure": "a calculated one from the Open Quantum Materials Database"}, "ground_state": {"method": "r²SCAN", "program": "dft", "energy_above_hull_meV_per_atom": 84, "magnetic_order": "none"}, "notes_on_the_results": {"notes": ["The plasma frequency is 3.56 eV along a, 2.46 along b and 2.03 along c, with a root mean square of 2.76. On their own k-mesh, these sums have 0.74 states per eV and atom at the Fermi level.", "The resistivity times λ is 11.4 × 10⁻¹⁶ Ω m² along a, 25.9 along b and 32.1 along c, with a harmonic mean of 19.1."]}, "run_times": {"this_property": ["r²SCAN single point with band energies (9 atoms, 288 k-points, bands at 92 k-points): 52 s on 4 vCPUs (Intel Xeon).", "r²SCAN single point with band energies, 2 runs (9 atoms, 288 k-points): 20 s (bands at 230 k-points) and 25 s (bands at 320 k-points) on 16 vCPUs (Intel Xeon).", "BoltzTraP2, band interpolation and Boltzmann transport, 2 runs (9 atoms, 6 bands): 3 s (92 irreducible k-points) and 3 s (230 irreducible k-points) on 4 vCPUs (AMD EPYC).", "Together these used 16 vCPU-minutes."]}}